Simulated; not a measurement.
{"formula": "LuVO4", "space_group": "I4_1/a", "property": "surface energy and band edges", "of": {"face": "(0 0 1)", "termination": "2 O, with LuV at 0.89 Å beneath it as cut"}, "method": {"name": "r²SCAN on a slab, with HSE06 for the band edges that are marked so", "program": "dft", "known_error": "In our tests on ten faces, ionisation energies were on average 0.4 eV off in HSE06 and 0.8 in r²SCAN, and up to 1.1 and 1.7 too low (MgO), and seven faces' affinities 0.3 and 0.4 eV off on average, and up to 0.9 and 1.2; the surface energy is untested."}, "notes": ["The cut breaks 16.2 Lu–O (2.34 Å) bonds per nm², for the two new faces together.", "The slab is bare and stoichiometric. A learned potential (PET-OMat) chose its cut and starting positions, from which r²SCAN relaxed it, with its middle held. A reconstruction may have been missed.", "The remaining notes are on the crystal's structure and ground state.", "A real form can lie above another if it is made at high pressure or temperature. DFT can also misrank two forms, as r²SCAN puts rutile above anatase, and hcp Co above bcc.", "In our tests on thirteen oxides of pentavalent V, the gap in r²SCAN was from 13% narrower than the measured one to 30% wider, and more often wider."], "values": {"surface_energy_J_per_m2": 0.86, "ionisation_energy_eV": 7.73, "electron_affinity_eV": 4.79, "ionisation_energy_hse06_eV": 8.48, "electron_affinity_hse06_eV": 4.3, "gap_at_face_eV": 2.94, "tensile_surface_stress_averaged_over_directions_N_per_m": 2.0, "outer_atoms_move_out_from_slab_middle_A": {"O": -0.01}}, "structure": {"origin_choice": 2, "cell": {"a": 4.97, "c": 10.991}, "sites": [["Lu", "4a", 0, 0.25, 0.125], ["V", "4b", 0, 0.25, 0.625], ["O", "16f", 0.1502, 0.006, 0.2938]], "relaxed_in": "r²SCAN", "starting_structure": "a calculated one from the Materials Project", "slab": {"atoms": 36, "thickness_A": 16.5, "surface_cell": {"a": 4.97, "b": 4.97, "gamma": 90.0}}}, "ground_state": {"method": "r²SCAN", "program": "dft", "energy_above_hull_meV_per_atom": 21, "magnetic_order": "none"}, "notes_on_the_results": {"notes": ["The remaining notes are on the crystal's structure and ground state.", "The crystal's relaxation began in space group C2/c with 12 atoms in the primitive cell, and ended within 0.03 Å of the higher symmetry of space group I4_1/a.", "The crystal lies 21 meV per atom above another structure of this formula, a measured one (COD 9013518) in space group I4_1/amd."]}, "run_times": {"this_property": ["The learned potential PET-OMat, first guess at the structure, which DFT may not use (12 atoms): 10 s on 4 vCPUs (AMD EPYC).", "The learned potential PET-OMat, screening and relaxations of candidate slabs, 3 runs (at most 128 atoms): from 1.8 min (1 face) to 7.6 min (12 faces) on 16 vCPUs, summing to 12 min.", "r²SCAN relaxation in a fixed cell, 6 runs (cell with vacuum): from 13 s (24 atoms, 16 k-points, 7 steps) to 33 s (60 atoms, 12 k-points, 5 steps) on 16 vCPUs (AMD EPYC), summing to 2.2 min.", "r²SCAN single point, 7 runs: from 6 s (12 atoms, 5×5×5 k-mesh) to 32 s (48 atoms, 4 k-points, cell with vacuum) on 4 vCPUs (AMD EPYC), summing to 1.8 min.", "r²SCAN single point, 5 runs (cell with vacuum): from 10 s (36 atoms, 20 k-points) to 36 s (60 atoms, 20 k-points) on 16 vCPUs (AMD EPYC), summing to 1.7 min.", "r²SCAN single point with band energies, 3 runs (cell with vacuum): from 31 s (36 atoms, 25 k-points, bands at 38 k-points) to 61 s (72 atoms, 12 k-points, bands at 20 k-points) on 16 vCPUs (AMD EPYC), summing to 2.1 min.", "r²SCAN single point with band energies (12 atoms, 75 k-points, bands at 1 k-point): 7 s on 4 vCPUs (AMD EPYC).", "HSE06 single point with band energies (12 atoms, 75 k-points, bands at 2 k-points): 16 s on 16 vCPUs (AMD EPYC).", "HSE06 single point, 3 runs (cell with vacuum): from 71 s (24 atoms, 9 k-points) to 11 min (48 atoms, 4 k-points) on 16 vCPUs (AMD EPYC), summing to 18 min.", "Together these used 9.8 vCPU-hours.", "These runs were for 3 cuts of its faces together."]}}